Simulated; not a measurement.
{"formula": "Tl2RuBr2Cl4", "space_group": "C2/m", "property": "altermagnetism and spin splitting", "method": {"name": "r²SCAN+rVV10", "program": "our DFT code", "known_error": "Its classing of a given order agreed with a second analysis for all 137 antiferromagnets in our tests, so it is as sure as the calculated order and structure."}, "notes": ["The values leave out spin–orbit coupling.", "The remaining notes are on the crystal's structure and ground state.", "Without a U, the gap in r²SCAN+rVV10 of a compound with moments on an open d shell can be several times too narrow.", "The magnetic orders were compared without spin–orbit coupling, which is strong on Ru, and can change which is lowest.", "r²SCAN+rVV10 can choose the wrong magnetic order, or give one to a crystal that really has none."], "values": {"is_altermagnet": false, "largest_spin_moment_within_a_sphere_μB": 1.29}, "structure": {"cell": {"a": 9.701, "b": 10.256, "c": 6.812, "beta": 135.18}, "sites": [["Tl", "4h", 0, 0.2466, 0.5], ["Ru", "2a", 0, 0, 0], ["Br", "4g", 0, 0.2433, 0], ["Cl", "4i", 0.2086, 0, 0.48], ["Cl", "4i", 0.2671, 0, 0.0583]], "relaxed_in": "r²SCAN+rVV10", "starting_structure": "a calculated one from the Alexandria database"}, "ground_state": {"method": "r²SCAN+rVV10", "program": "our DFT code", "energy_above_hull_meV_per_atom": 0, "magnetic_order": "antiferromagnetic"}, "repeats": [{"of": "an analysis of altermagnetism", "report": ["VASP calculated it again in r²SCAN+rVV10, from its magnetic order and with no atom moved. The largest moment in an atom's sphere is 1.29 μB, where it was 1.29.", "Spin symmetry: it isn't an altermagnet, since a translation takes one spin's atoms to the other's, which makes the two spins' bands the same at every k-point. None of the orders that the ground state searched is one.", "VASP made no search of its own for magnetic orders."], "run_times": {"this_calculation": ["VASP, r²SCAN+rVV10 single point, 2 runs (18 atoms, spin-polarised): 12 min (48 k-points) and 19 min (12 k-points, light settings) on 16 vCPUs (AMD EPYC)."]}}], "notes_on_the_results": {"notes": ["In the calculated order, spins are opposed in all of the Ru–Ru pairs at 6.81 Å and in all at 6.84 Å. The real crystal's pattern can be another.", "It isn't an altermagnet, since a translation takes one spin's atoms to the other's, which makes the two spins' bands the same at every k-point. None of the orders that were searched is one."]}}